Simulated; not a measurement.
{"formula": "Fr2ErAgBr6", "space_group": "Fm-3m", "property": "relaxed structure and formation energy", "method": {"name": "r²SCAN+rVV10", "program": "our DFT code", "known_error": "On compounds with a large volume per atom in our tests, it missed measured formation enthalpies by 0.06 eV per atom and volumes by 1.7% on average."}, "notes": ["DFT took every step of the relaxation. No distortion of lower symmetry was looked for, except any that an order of spins or orbitals brings, so the crystal may be unstable against one.", "The values with spin–orbit coupling rest on a further run, with no atom moved. All the others leave it out.", "The hull is built from a list of measured and predicted phases of these elements, in the same method. Most of those were relaxed by a learned potential and then loosely by DFT, which in a few left the potential's cell as it was.", "Our list of phases has no other structure of this formula, so none was compared.", "Nearly all the compounds of Fr from which the hull is built are copies of like elements' compounds, so a missing competing phase is likelier than usual.", "Er is calculated as trivalent, with its 4f electrons held in the core, so their moment and levels are left out. Its PAW file is pslibrary's, regenerated with an added f projector that was set by agreement with VASP.", "Holding 4f in the core leaves false steps in formation energy from one lanthanide to the next. The energy above the hull mostly cancels these steps. A frozen 4f shell overstates the lanthanides' contraction. In our r²SCAN tests against measured cells, insulators' volumes were typically 2% too large with Pr or Nd and 1 to 2% too small with Dy to Tm, against 0.5% too large with Y, La or Lu.", "Francium has no stable isotope, so this crystal is radioactive.", "r²SCAN+rVV10 puts Cu's and Ag's filled d levels too high, so such a compound's gap is typically 1 to 2 eV too narrow, and can close.", "With spin–orbit coupling a gap in r²SCAN+rVV10 is usually too narrow, so it needn't be nearer the real one than the gap without.", "Its values with spin–orbit coupling are our DFT code's without it, plus the changes that VASP finds in r²SCAN, since our DFT code can't add it with our PAW files that hold 4f electrons in the core."], "structure": {"cell": {"a": 11.143}, "sites": [["Fr", "8c", 0.25, 0.25, 0.25], ["Ag", "4a", 0, 0, 0], ["Er", "4b", 0.5, 0.5, 0.5], ["Br", "24e", 0.2535, 0, 0]], "relaxed_in": "r²SCAN+rVV10", "before_relaxation": {"source": "a guess, made by putting other elements into another crystal's structure, with its cell estimated from like compounds, by learned potentials and a fit to DFT's volumes", "space_group": "Fm-3m", "cell": {"a": 11.359}, "sites": [["Fr", "8c", 0.25, 0.25, 0.25], ["Ag", "4a", 0, 0, 0], ["Er", "4b", 0.5, 0.5, 0.5], ["Br", "24e", 0.2551, 0, 0]]}}, "values": {"formation_energy_eV_per_atom": -1.806, "energy_above_hull_meV_per_atom": 0, "band_gap_eV": 3.71, "gap_is_direct": false, "least_direct_gap_eV": 4.25, "density_g_per_cm3": 5.76, "volume_Å3_per_atom": 34.59, "magnetic_order_without_4f_moments": "none", "formation_energy_with_spin_orbit_eV_per_atom": -1.799, "band_gap_with_spin_orbit_eV": 3.61, "least_direct_gap_with_spin_orbit_eV": 4.17, "dimensions_of_bonding": 3, "is_polar": false, "nearest_neighbours_Å": {"Er–Br": 2.75, "Ag–Br": 2.83, "Fr–Br": 3.94}, "neighbours": {"Fr": "12 Br at 3.94 Å [FrBr₁₂ cuboctahedron]", "Ag": "6 Br at 2.83 Å [AgBr₆ octahedron]", "Er": "6 Br at 2.75 Å [ErBr₆ octahedron]", "Br": "1 Er at 2.75 Å, 1 Ag at 2.83 Å and 4 Fr at 3.94 Å"}, "lowest_mixture_of_other_formulas": [{"formula": "Fr3Er2Br9", "space_group": "R-3c", "share_of_atoms": 0.7, "formation_energy_eV_per_atom": -2.152, "structure_is_by_analogy": true}, {"formula": "FrAgBr2", "space_group": "Cmcm", "share_of_atoms": 0.2, "formation_energy_eV_per_atom": -1.225, "structure_is_by_analogy": true}, {"formula": "AgBr", "space_group": "Fm-3m", "share_of_atoms": 0.1, "formation_energy_eV_per_atom": -0.436, "structure_is_from": "the Materials Project"}], "energy_above_that_mixture_meV_per_atom": -11}, "notes_on_the_results": {"notes": ["Through its 6 Br, Ag shares corners with 6 Er. Through its 6 Br, Er shares corners with 6 Ag. That count leaves out Fr.", "The formation energy is relative to bcc Fr (a calculated form, as the solid has never been made), fcc Ag, hcp Er (taken without spin, though weak 5d moments would lower that metal by about 20 meV per atom in r²SCAN with 4f frozen) and solid Br₂.", "The relaxed crystal is itself among the listed phases, one built by analogy with a form of Cs₂AgCeBr₆.", "No moments survive from a start with parallel spins.", "The band gap is indirect, from L to Γ. The least direct gap lies at a point near k = (0.11, 0, 0). Here k is in the reciprocal axes of the conventional cell.", "In VASP's r²SCAN, the gap with spin–orbit coupling is 3.65 eV, against 3.75 eV without it. Its band edges weren't searched for again with spin–orbit coupling, so its gap with that may be too wide."]}, "run_times": {"relaxation_and_ground_state": ["Our DFT code, r²SCAN+rVV10 single point, 2 runs (10 atoms): 32 s (5×5×5 k-mesh) and 47 s (3×3×3 k-mesh, spin-polarised) on 4 vCPUs (Intel Xeon).", "Our DFT code, r²SCAN+rVV10 relaxation (10 atoms, 3×3×3 k-mesh, 8 steps): 2.3 min on 4 vCPUs (Intel Xeon).", "Our DFT code, r²SCAN+rVV10 single point with band energies, 3 runs (10 atoms, 3×3×3 k-mesh): from 23 s (bands at 21 k-points) to 30 s (bands at 15 k-points) on 4 vCPUs (Intel Xeon), summing to 77 s."]}}